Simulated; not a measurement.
{"formula": "TlAc2InO6", "space_group": "P2_1/c", "property": "electric field gradients and quadrupole couplings", "method": {"name": "r²SCAN", "program": "dft", "known_error": "In our tests on 74 crystals, 83 quadrupole couplings of various elements lay typically 10% from the measured ones, and within 25% four times in five, though small ones can be far off."}, "notes": ["The gradients are for atoms at rest. Vzz is the tensor's principal value of largest size. A coupling is the size of eQVzz/h, for the isotope's tabulated quadrupole moment Q (Stone, IAEA, INDC(NDS)-0833, 2021). A site's number counts its element's sites in the structure's order.", "Spin–orbit coupling is left out, which can move the gradients at and beside Tl and In. In our tests it moved some heavy elements' by next to nothing, and Bi's in Bi₂Se₃ by over half.", "We haven't compared a gradient at Tl and Ac with measurement, so the known error doesn't cover it.", "The remaining notes are on the crystal's structure and ground state.", "The gap of an oxide of Zn, Cd, In or tetravalent Sn in r²SCAN is often half the real one."], "caution": "Some of these results are doubtful; see the notes after them.", "structure": {"cell": {"a": 5.916, "b": 6.133, "c": 10.323, "beta": 124.96}, "sites": [["Tl", "2a", 0, 0, 0], ["In", "2d", 0.5, 0, 0.5], ["Ac", "4e", 0.2355, 0.0537, 0.7496], ["O", "4e", 0.1492, 0.1943, 0.4454], ["O", "4e", 0.2493, 0.706, 0.4419], ["O", "4e", 0.3623, 0.0418, 0.2562]], "relaxed_in": "r²SCAN", "starting_structure": "a calculated one from the Alexandria database"}, "values": {"sites": {"Tl": {"Vzz_1e21_V_per_m2": 3.65, "asymmetry": 0.85}, "In": {"Vzz_1e21_V_per_m2": 1.97, "asymmetry": 0.75, "Vzz_axis": "at 68° to its shortest bond (to O)", "isotope": "115In", "quadrupole_coupling_size_MHz": 36.7, "highest_NQR_line_MHz": 5.84}, "Ac": {"Vzz_1e21_V_per_m2": -27.5, "asymmetry": 0.13}, "O1": {"Vzz_1e21_V_per_m2": 6.92, "asymmetry": 0.18, "isotope": "17O", "quadrupole_coupling_size_MHz": 4.28, "highest_NQR_line_MHz": 1.28}, "O2": {"Vzz_1e21_V_per_m2": 6.99, "asymmetry": 0.17, "isotope": "17O", "quadrupole_coupling_size_MHz": 4.33, "highest_NQR_line_MHz": 1.29}, "O3": {"Vzz_1e21_V_per_m2": 7.05, "asymmetry": 0.22, "isotope": "17O", "quadrupole_coupling_size_MHz": 4.36, "highest_NQR_line_MHz": 1.3}}}, "ground_state": {"method": "r²SCAN", "program": "dft", "energy_above_hull_meV_per_atom": 3, "magnetic_order": "none"}, "notes_on_the_results": {"notes": ["By Löwdin's projections, In's p orbital along the axis of Vzz holds 0.40 electrons, and the two across it 0.41 each on average. These counts move charge from anions to cations, so they compare only between sites with like neighbours, and to about 0.03 electron. In our tests an imbalance of under 0.2 electron followed the gradient poorly.", "Where the asymmetry is near 1, Vzz's sign and axis say little."]}, "run_times": {"this_property": ["r²SCAN single point with electric field gradients (20 atoms, 126 k-points): 11 s on 16 vCPUs (Intel Xeon).", "r²SCAN single point (20 atoms, 126 k-points): 25 s on 16 vCPUs (Intel Xeon).", "Together these used 9.6 vCPU-minutes."]}}